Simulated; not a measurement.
{"formula": "Cs2Rb3AuP2", "space_group": "P6_3/mmc", "property": "electric field gradients and quadrupole couplings", "method": {"name": "r²SCAN+rVV10", "program": "dft", "known_error": "These runs use's own PAW data, which differ from the ground state's."}, "notes": ["The gradients are for atoms at rest. Vzz is the tensor's principal value of largest size. A coupling is the size of eQVzz/h, for the isotope's tabulated quadrupole moment Q (Stone, IAEA, INDC(NDS)-0833, 2021). A site's number counts its element's sites in the structure's order.", "Spin–orbit coupling is left out, which can move the gradients at and beside Au. In our tests it moved some heavy elements' by next to nothing, and Bi's in Bi₂Se₃ by over half."], "caution": "The crystal's structure or ground state is in some doubt; see the notes after the results.", "values": {"sites": {"Cs": {"Vzz_1e21_V_per_m2": -2.79, "asymmetry": 0.0, "isotope": "133Cs", "quadrupole_coupling_size_MHz": 0.231, "highest_NQR_line_MHz": 0.05}, "Rb1": {"Vzz_1e21_V_per_m2": 4.67, "asymmetry": 0.0, "isotope": "87Rb", "quadrupole_coupling_size_MHz": 15.1, "highest_NQR_line_MHz": 7.53}, "Rb2": {"Vzz_1e21_V_per_m2": 9.95, "asymmetry": 0.0, "isotope": "87Rb", "quadrupole_coupling_size_MHz": 32.1, "highest_NQR_line_MHz": 16.1}, "Au": {"Vzz_1e21_V_per_m2": -62.7, "asymmetry": 0.0, "Vzz_axis": "along c (towards a neighbouring P)", "isotope": "197Au", "quadrupole_coupling_size_MHz": 829, "highest_NQR_line_MHz": 415}, "P": {"Vzz_1e21_V_per_m2": 2.32, "asymmetry": 0.0}}}, "structure": {"cell": {"a": 5.886, "c": 19.767}, "sites": [["Cs", "4f", "1/3", "2/3", 0.049], ["Rb", "2c", "1/3", "2/3", 0.25], ["Rb", "4e", 0, 0, 0.1527], ["Au", "2d", "1/3", "2/3", 0.75], ["P", "4f", "1/3", "2/3", 0.6292]], "relaxed_in": "r²SCAN+rVV10", "starting_structure": "a calculated one, made by putting other elements into a structure from the Materials Project or the Crystallography Open Database and relaxing it with the learned potential PET-OMat"}, "ground_state": {"method": "r²SCAN+rVV10", "program": "dft", "energy_above_hull_meV_per_atom": 1, "magnetic_order": "none"}, "notes_on_the_results": {"notes": ["By Löwdin's projections in the DFT code, Au's d orbitals hold 9.70 electrons, and dxy + dx²−y² − (dxz + dyz)/2 − dz² is +0.22, with z along the axis of Vzz. These counts move charge from anions to cations, so they compare only between sites with like neighbours, and to about 0.03 electron. A positive imbalance makes Vzz more positive, but uneven p orbitals, which aren't counted, often outweigh it.", "The gradient at Au is less sure than the known error says. Those of linear gold(I) were 11 to 38% too small, and those of square-planar gold(III) up to 1.9 mm/s off, most of all where the measured one is near zero.", "The remaining notes are on the crystal's structure and ground state.", "In r²SCAN+rVV10, a gap as narrow as this crystal's is often half the real one, or less."]}, "run_times": {"this_property": ["r²SCAN+rVV10 single point with electric field gradients (16 atoms, 98 k-points): 61 s on 4 vCPUs (Intel Xeon).", "r²SCAN+rVV10 single point (16 atoms, 98 k-points): 51 s on 4 vCPUs (Intel Xeon).", "Together these used 7.5 vCPU-minutes."]}}